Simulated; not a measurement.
{"formula": "Sn2Se3S", "space_group": "P-1", "property": "band gap under pressure", "method": {"name": "r²SCAN+rVV10, from cells of slightly less and more volume with the shape and atoms relaxed, at 0 K", "program": "dft", "known_error": "In our tests of r²SCAN on nine mostly stiff crystals without moments, the gap's dE/d ln V was on average 1.0 eV from the measured one and its dE/dP 7 meV per GPa, though a soft crystal's error per GPa can be many times that."}, "notes": ["Its molecules, chains or layers are only weakly bound to one another, so the modulus, and any slope per GPa, is rough.", "The slopes leave out spin–orbit coupling, which can change them."], "caution": "Some of these results are doubtful; see the notes after them.", "values": {"gap_slope_with_pressure_meV_per_GPa": null, "gap_slope_with_log_volume_eV": null, "least_direct_gap_slope_with_log_volume_eV": 2.68, "hydrostatic_bulk_modulus_GPa": 23.2}, "structure": {"cell": {"a": 6.661, "b": 7.566, "c": 7.566, "alpha": 60.01, "beta": 73.25, "gamma": 89.72}, "sites": [["Sn", "2i", 0.0006, 0.0001, 0.2527], ["Sn", "2i", 0.001, 0.502, 0.7486], ["Se", "2i", 0.251, 0.8739, 0.9988], ["Se", "2i", 0.2525, 0.3744, 0.4983], ["Se", "2i", 0.2526, 0.3753, 0.9988], ["S", "2i", 0.2273, 0.8705, 0.5073]], "relaxed_in": "r²SCAN+rVV10", "starting_structure": "a calculated one from the Open Quantum Materials Database"}, "ground_state": {"method": "r²SCAN+rVV10", "program": "dft", "energy_above_hull_meV_per_atom": 10, "band_gap_eV": 0.71, "band_gap_with_spin_orbit_eV": 0.66, "magnetic_order": "none"}, "notes_on_the_results": {"notes": ["With 2% less and more volume (steps of 0.02 in ln V), and the shape and atoms relaxed, the pressure changes by +0.52 and −0.41 GPa, which is a bulk modulus of 23.2 GPa. Each 1% of volume changes a by 0.73%, b by 0.10% and c by 0.10%, and the angles too.", "The r²SCAN+rVV10 gap changes by −95 meV when squeezed and by +61 meV when stretched. Those make no single slope. The squeezed side alone gives a dE/d ln V of 4.77 eV and the stretched side 3.03, and neither counts as a result.", "The least direct gap changes by −54 meV when squeezed and by +53 meV when stretched, so its dE/d ln V is 2.68 eV and its dE/dP is −115.7 meV per GPa.", "The remaining notes are on the crystal's structure and ground state.", "At its size, the gap in r²SCAN+rVV10 is typically 20 to 40% too narrow, by our tests, and can be under half the real one."]}, "run_times": {"this_property": ["r²SCAN+rVV10 relaxation in a fixed cell, 11 runs (12 atoms, 144 k-points): from 13 s (1 step) to 43 s (5 steps) on 16 vCPUs (AMD EPYC), summing to 5.7 min.", "r²SCAN+rVV10 single point with band energies, 3 runs (12 atoms, 64 k-points, bands at 38 k-points): 14 to 18 s each on 16 vCPUs (AMD EPYC), summing to 46 s.", "Together these used 1.7 vCPU-hours."]}}